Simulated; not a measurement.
{"series": "Ions by the loss of X from Hf(NH2)X3, in the gas", "what_changes": "the ligand X", "about": "These values are gathered from the members' own records, and the series may have further members that aren't given here. A pair of members is compared in the methods that have both. The methods disagree on it if two put it in opposite orders, each by more than any stated margin, and it's otherwise too close to tell if one is within that margin. Signs are counted likewise. A percentage is null where the mean size is within the margin. Agreement between methods doesn't show that they're right.", "quantities": [{"quantity": "the threshold at 0 K of dissociative attachment, with the electron on what is lost, in eV", "methods_and_checks": ["A threshold is the least energy that an electron has to bring for the parts at rest, with no barrier or resonance calculated, and a negative one means that the step gives out energy. Single points in PySCF, in a triple-zeta basis with diffuse functions (quadruple zeta for CCSD(T)), on ωB97X-D3(BJ) structures, with a shared spin–orbit shift and, unless the value is vertical, zero-point energy. A member may never have been made. Each ion has the lowest form that any start reached. Other isomers weren't searched for, and may lie lower. Thresholds of attachment aren't checked against measurements."], "members": [{"member": "e⁻ + HfF3(NH2) → HfF2(NH2) + F⁻ (X = F)", "ωB97M-V": 3.6, "PBE0-D3(BJ)": 3.52, "r²SCAN-D4": 3.58, "B2GP-PLYP-D3(BJ)": 3.55, "CCSD(T)": 3.58}, {"member": "e⁻ + HfCl3(NH2) → HfCl2(NH2) + Cl⁻ (X = Cl)", "ωB97M-V": 1.7, "PBE0-D3(BJ)": 1.7, "r²SCAN-D4": 1.7, "B2GP-PLYP-D3(BJ)": 1.8, "CCSD(T)": 1.72}, {"member": "e⁻ + Hf(NH2)(NMe2)3 → Hf(NH2)(NMe2)2 + NMe2⁻ (X = NMe2, dimethylamido)", "ωB97M-V": 3.64, "PBE0-D3(BJ)": 3.5, "r²SCAN-D4": 3.4, "B2GP-PLYP-D3(BJ)": 3.69}], "agreement": {"margin": 0.05, "all methods": {"on_each_member's_sign": {"agree": 3, "disagree": 0}, "on_each_pair's_order": {"agree": 2, "disagree": 1}}, "PBE0-D3(BJ) against ωB97M-V": {"on_each_member's_sign": {"agree": 3, "disagree": 0}, "on_each_pair's_order": {"agree": 2, "disagree": 0, "too_close_to_tell": 1}, "mean_difference": -0.0733, "mean_absolute_difference_as_percent_of_the_mean_size": 2.5, "mean_absolute_difference_in_changes_between_members_as_percent_of_their_mean_size": 7.2}, "r²SCAN-D4 against ωB97M-V": {"on_each_member's_sign": {"agree": 3, "disagree": 0}, "on_each_pair's_order": {"agree": 2, "disagree": 0, "too_close_to_tell": 1}, "mean_difference": -0.0867, "mean_absolute_difference_as_percent_of_the_mean_size": 2.9, "mean_absolute_difference_in_changes_between_members_as_percent_of_their_mean_size": 12.4}, "B2GP-PLYP-D3(BJ) against ωB97M-V": {"on_each_member's_sign": {"agree": 3, "disagree": 0}, "on_each_pair's_order": {"agree": 2, "disagree": 0, "too_close_to_tell": 1}, "mean_difference": 0.0333, "mean_absolute_difference_as_percent_of_the_mean_size": 2.2, "mean_absolute_difference_in_changes_between_members_as_percent_of_their_mean_size": 7.7}, "CCSD(T) against ωB97M-V": {"on_each_member's_sign": {"agree": 2, "disagree": 0}, "on_each_pair's_order": {"agree": 1, "disagree": 0}, "mean_difference": 0.0, "mean_absolute_difference_as_percent_of_the_mean_size": 0.8, "mean_absolute_difference_in_changes_between_members_as_percent_of_their_mean_size": 2.1}}}, {"quantity": "the threshold at 0 K of dissociative ionisation, in eV", "methods_and_checks": ["A threshold is the least energy that an electron has to bring for the parts at rest, with no barrier or resonance calculated, and a negative one means that the step gives out energy. Single points in PySCF, in a triple-zeta basis with diffuse functions (quadruple zeta for CCSD(T)), on ωB97X-D3(BJ) structures, with a shared spin–orbit shift and, unless the value is vertical, zero-point energy. A member may never have been made. Each ion has the lowest form that any start reached. Other isomers weren't searched for, and may lie lower. The check that follows covers only the members that are marked as within it. On 16 measured thresholds of dissociative ionisation (of halomethanes, three hydrides and three carbonyls), ωB97M-V is off by a mean of 0.25 eV (2.1%), which passes the limit of 3% that was set beforehand, as do its trends."], "members": [{"member": "e⁻ + HfF3(NH2) → HfF2(NH2)⁺ + F + 2 e⁻ (X = F)", "ωB97M-V": 14.07, "PBE0-D3(BJ)": 13.93, "r²SCAN-D4": 14.07, "B2GP-PLYP-D3(BJ)": 14.09, "CCSD(T)": 14.12}, {"member": "e⁻ + HfCl3(NH2) → HfCl2(NH2)⁺ + Cl + 2 e⁻ (X = Cl)", "ωB97M-V": 12.37, "PBE0-D3(BJ)": 12.3, "r²SCAN-D4": 12.38, "B2GP-PLYP-D3(BJ)": 12.38, "CCSD(T)": 12.37}, {"member": "e⁻ + Hf(NH2)(NMe2)3 → Hf(NH2)(NMe2)2⁺ + NMe2 + 2 e⁻ (X = NMe2, dimethylamido)", "ωB97M-V": 9.52, "PBE0-D3(BJ)": 9.32, "r²SCAN-D4": 9.27, "B2GP-PLYP-D3(BJ)": 9.52}], "agreement": {"margin": 0.05, "all methods": {"on_each_member's_sign": {"agree": 3, "disagree": 0}, "on_each_pair's_order": {"agree": 3, "disagree": 0}}, "PBE0-D3(BJ) against ωB97M-V": {"on_each_member's_sign": {"agree": 3, "disagree": 0}, "on_each_pair's_order": {"agree": 3, "disagree": 0}, "mean_difference": -0.137, "mean_absolute_difference_as_percent_of_the_mean_size": 1.1, "mean_absolute_difference_in_changes_between_members_as_percent_of_their_mean_size": 2.9}, "r²SCAN-D4 against ωB97M-V": {"on_each_member's_sign": {"agree": 3, "disagree": 0}, "on_each_pair's_order": {"agree": 3, "disagree": 0}, "mean_difference": -0.08, "mean_absolute_difference_as_percent_of_the_mean_size": 0.7, "mean_absolute_difference_in_changes_between_members_as_percent_of_their_mean_size": 5.7}, "B2GP-PLYP-D3(BJ) against ωB97M-V": {"on_each_member's_sign": {"agree": 3, "disagree": 0}, "on_each_pair's_order": {"agree": 3, "disagree": 0}, "mean_difference": 0.01, "mean_absolute_difference_as_percent_of_the_mean_size": 0.1, "mean_absolute_difference_in_changes_between_members_as_percent_of_their_mean_size": 0.4}, "CCSD(T) against ωB97M-V": {"on_each_member's_sign": {"agree": 2, "disagree": 0}, "on_each_pair's_order": {"agree": 1, "disagree": 0}, "mean_difference": 0.025, "mean_absolute_difference_as_percent_of_the_mean_size": 0.2, "mean_absolute_difference_in_changes_between_members_as_percent_of_their_mean_size": 2.9}}}, {"quantity": "the threshold at 0 K of dissociative attachment, with the electron on what remains, in eV", "methods_and_checks": ["A threshold is the least energy that an electron has to bring for the parts at rest, with no barrier or resonance calculated, and a negative one means that the step gives out energy. Single points in PySCF, in a triple-zeta basis with diffuse functions (quadruple zeta for CCSD(T)), on ωB97X-D3(BJ) structures, with a shared spin–orbit shift and, unless the value is vertical, zero-point energy. A member may never have been made. Each ion has the lowest form that any start reached. Other isomers weren't searched for, and may lie lower. Thresholds of attachment aren't checked against measurements."], "members": [{"member": "e⁻ + HfF3(NH2) → HfF2(NH2)⁻ + F (X = F)", "ωB97M-V": 6.14, "PBE0-D3(BJ)": 6.06, "r²SCAN-D4": 6.28, "B2GP-PLYP-D3(BJ)": 6.09, "CCSD(T)": 6.0}, {"member": "e⁻ + HfCl3(NH2) → HfCl2(NH2)⁻ + Cl (X = Cl)", "ωB97M-V": 4.35, "PBE0-D3(BJ)": 4.39, "r²SCAN-D4": 4.53, "B2GP-PLYP-D3(BJ)": 4.33, "CCSD(T)": 4.15}, {"member": "e⁻ + Hf(NH2)(NMe2)3 → Hf(NH2)(NMe2)2⁻ + NMe2 (X = NMe2, dimethylamido)", "ωB97M-V": 3.94, "PBE0-D3(BJ)": 3.79, "r²SCAN-D4": 3.74, "B2GP-PLYP-D3(BJ)": 3.9}], "agreement": {"margin": 0.05, "all methods": {"on_each_member's_sign": {"agree": 3, "disagree": 0}, "on_each_pair's_order": {"agree": 3, "disagree": 0}}, "PBE0-D3(BJ) against ωB97M-V": {"on_each_member's_sign": {"agree": 3, "disagree": 0}, "on_each_pair's_order": {"agree": 3, "disagree": 0}, "mean_difference": -0.0633, "mean_absolute_difference_as_percent_of_the_mean_size": 1.9, "mean_absolute_difference_in_changes_between_members_as_percent_of_their_mean_size": 8.6}, "r²SCAN-D4 against ωB97M-V": {"on_each_member's_sign": {"agree": 3, "disagree": 0}, "on_each_pair's_order": {"agree": 3, "disagree": 0}, "mean_difference": 0.04, "mean_absolute_difference_as_percent_of_the_mean_size": 3.6, "mean_absolute_difference_in_changes_between_members_as_percent_of_their_mean_size": 17.3}, "B2GP-PLYP-D3(BJ) against ωB97M-V": {"on_each_member's_sign": {"agree": 3, "disagree": 0}, "on_each_pair's_order": {"agree": 3, "disagree": 0}, "mean_difference": -0.0367, "mean_absolute_difference_as_percent_of_the_mean_size": 0.8, "mean_absolute_difference_in_changes_between_members_as_percent_of_their_mean_size": 1.4}, "CCSD(T) against ωB97M-V": {"on_each_member's_sign": {"agree": 2, "disagree": 0}, "on_each_pair's_order": {"agree": 1, "disagree": 0}, "mean_difference": -0.17, "mean_absolute_difference_as_percent_of_the_mean_size": 3.2, "mean_absolute_difference_in_changes_between_members_as_percent_of_their_mean_size": 3.4}}}]}